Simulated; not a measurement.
{"formula": "Sr2CdWO6", "space_group": "P2_1/c", "property": "effective masses", "method": {"name": "r²SCAN without spin–orbit coupling or phonons, as the bare bands' conductivity masses, averaged over each edge's carriers at 300 K", "program": "The DFT code and BoltzTraP2 26.3.1", "known_error": "In our tests against HSE06 with spin–orbit coupling, r²SCAN's mean masses were 8% off for the electrons of 12 semiconductors and 13% off for the holes of nine, which were mostly too light."}, "notes": ["A carrier's mass is the harmonic mean over directions.", "The distance to the next band is the least at one k-point, among the states within 0.1 eV of the edge.", "Spin–orbit coupling on its heavy atoms can change the masses markedly.", "Coordinates of k are in the reciprocal axes of the conventional cell.", "The remaining notes are on the crystal's structure and ground state.", "In a wide-gap oxide of Ti, V, Nb, Ta, Mo or W, the gap in r²SCAN is typically 0 to 15% below the measured edge of absorption, by our tests.", "With spin–orbit coupling a gap in r²SCAN is usually too narrow, so it needn't be nearer the real one than the gap without."], "structure": {"cell": {"a": 5.734, "b": 5.853, "c": 9.958, "beta": 125.19}, "sites": [["Sr", "4e", 0.2394, 0.0436, 0.7486], ["Cd", "2a", 0, 0, 0], ["W", "2d", 0.5, 0, 0.5], ["O", "4e", 0.1907, 0.187, 0.4609], ["O", "4e", 0.2702, 0.7314, 0.4531], ["O", "4e", 0.3536, 0.0266, 0.2718]], "relaxed_in": "r²SCAN", "starting_structure": "a calculated one from the Materials Project"}, "values": {"electron_mass_mₑ": 2.1, "electron_masses_by_direction_mₑ": {"along b": 1.4, "at 14° from c": 2.0, "at 14° from the normal to the bc plane": 5.3}, "electron_density_of_states_mass_mₑ": 2.1, "effective_density_of_conduction_states_at_300_K_per_cm3": 7.6e+19, "conduction_bottom_at": "Γ", "distance_to_the_next_conduction_band_eV": 0.04, "hole_mass_mₑ": 2.8, "hole_masses_by_direction_mₑ": {"at 4° from a": 2.4, "along b": 2.8, "at 4° from the normal to the ab plane": 3.5}, "hole_density_of_states_mass_mₑ": 5.0, "effective_density_of_valence_states_at_300_K_per_cm3": 2.8e+20, "valence_top_at": "zone-boundary point k = (0.5, 0, −1)", "distance_to_the_next_valence_band_eV": 0.0}, "ground_state": {"method": "r²SCAN", "program": "dft", "energy_above_hull_meV_per_atom": 0, "magnetic_order": "none"}, "run_times": {"this_property": ["r²SCAN single point with band energies, 6 runs (20 atoms, 36 k-points): from 11 s (bands at 49 k-points) to 24 s (bands at 290 k-points) on 16 vCPUs (AMD EPYC), summing to 1.8 min.", "BoltzTraP2, band interpolation and Boltzmann transport (20 atoms, 13 bands, 624 irreducible k-points): 30 s on 4 vCPUs (AMD EPYC).", "Together these used 30 vCPU-minutes."]}}